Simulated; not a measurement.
{"formula": "Rb3I2Br", "space_group": "P-3m1", "property": "spin–orbit splittings at the band edges", "method": {"name": "r²SCAN with spin–orbit coupling", "program": "dft", "known_error": "In our tests on 11 semiconductors with no atom heavier than tellurium, r²SCAN's split-off energies were typically 5% under the measured ones (in Carrier and Wei, arXiv:cond-mat/0403409), while its gaps are usually too narrow, and its spin splittings have had only one test against measurement (Sakano et al., arXiv:1205.3005)."}, "notes": ["The bands, and so the gap, were made self-consistent with spin–orbit coupling, with no atom moved.", "The crystal has an inversion, which with time reversal keeps every level twofold, so no band's spins are split.", "The remaining notes are on the crystal's structure and ground state.", "The gap of a halide in r²SCAN+rVV10 is typically 25 to 35% too narrow, by our tests.", "With spin–orbit coupling a gap in r²SCAN+rVV10 is usually too narrow, so it needn't be nearer the real one than the gap without."], "structure": {"cell": {"a": 5.052, "c": 12.388}, "sites": [["Rb", "1a", 0, 0, 0], ["Rb", "2d", "1/3", "2/3", 0.3493], ["I", "2d", "1/3", "2/3", 0.8251], ["Br", "1b", 0, 0, 0.5]], "relaxed_in": "r²SCAN+rVV10", "starting_structure": "a calculated one from the Open Quantum Materials Database"}, "values": {"r²SCAN_gap_without_the_coupling_eV": 4.46, "r²SCAN_gap_with_the_coupling_eV": 4.16, "valence_top_at": "Γ", "conduction_bottom_at": "Γ", "valence_spin_splitting_meV": 0, "valence_spin_splitting_coefficient_α_eV_Å": 0, "conduction_spin_splitting_meV": 0, "conduction_spin_splitting_coefficient_α_eV_Å": 0}, "ground_state": {"method": "r²SCAN+rVV10", "program": "dft", "energy_above_hull_meV_per_atom": 5, "magnetic_order": "none"}, "notes_on_the_results": {"notes": ["Without the coupling, neither edge is a threefold level that lies clear of the other bands, so no split-off energy is given."]}, "run_times": {"this_property": ["r²SCAN single point, 2 runs (6 atoms): 12 s (50 k-points) and 16 s (144 k-points) on 4 vCPUs (Intel Xeon).", "r²SCAN single point with band energies, 2 runs (6 atoms, 50 k-points): 11 s (bands at 3 k-points) and 23 s (bands at 51 k-points) on 4 vCPUs (Intel Xeon).", "r²SCAN+SOC single point with band energies (6 atoms, 50 k-points, with a search for the band edges over many further k-points): 6 s on 16 vCPUs (AMD EPYC).", "Together these used 5.7 vCPU-minutes."]}}